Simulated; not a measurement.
{"formula": "NaLi2Rh3O6", "space_group": "C2/m", "property": "relaxed structure and formation energy", "method": {"name": "r²SCAN", "program": "dft", "known_error": "On oxides and halides in our tests, it missed measured formation enthalpies by 0.07 eV per atom and volumes by 1% on average. Its competing phases and elements may have used any of our builds. Put on one zero, their energies agreed within 0.13 meV per atom in nine of ten, but about one magnetic run in fifty ended in another state."}, "notes": ["A learned potential took the relaxation's first steps, and DFT finished it. No distortion of lower symmetry was looked for, except any that an order of spins or orbitals brings, so the crystal may be unstable against one.", "The hull is built from a list of measured and predicted phases of these elements, in the same method. Most of those were relaxed by a learned potential and then loosely by DFT, which in a few left the potential's cell as it was.", "In our tests the cohesive energies of 22 transition metals missed by 0.4 eV per atom on average, and a compound carries its elements' errors in proportion.", "A label such as Rh1 counts that element's sites, in the structure's order.", "The formation energy is relative to bcc Na, bcc Li, fcc Rh and O₂ molecules.", "Our list of phases has no other structure of this formula, so none was compared.", "In our tests on compounds of Rh, Ir, Pd, Pt or Au with oxygen or a halogen, the gap in r²SCAN was typically 30 to 50% narrower than HSE06's, which may itself be too wide."], "values": {"formation_energy_eV_per_atom": -1.385, "energy_above_hull_meV_per_atom": 15, "cohesive_energy_eV_per_atom": 4.52, "band_gap_eV": 1.71, "gap_is_direct": false, "least_direct_gap_eV": 1.77, "density_g_per_cm3": 6.16, "volume_Å3_per_atom": 9.91, "magnetic_order": "none", "dimensions_of_bonding": 3, "is_polar": false, "nearest_neighbours_Å": {"Rh–O": 2.04, "Li–O": 2.18, "Na–O": 2.26}, "neighbours": {"Na": "6 O (2 at 2.26 and 4 at 2.27 Å) [NaO₆ octahedron, angles 85 to 95°]", "Li": "6 O at 2.18 to 2.26 Å [LiO₆ octahedron, angles 85 to 94°]", "Rh1 and Rh2": "6 O at 2.04 to 2.08 Å [RhO₆ octahedron, angles 82 to 98°]", "O1": "3 Rh at 2.08 Å and 3 Li (1 at 2.18 and 2 at 2.19 Å)", "O2": "3 Rh (1 at 2.04 and 2 at 2.08 Å), 1 Na at 2.26 Å and 2 Li at 2.26 Å", "O3": "3 Rh (2 at 2.04 and 1 at 2.08 Å), 1 Li at 2.25 Å and 2 Na at 2.27 Å"}, "shortest_distances_of_other_pairs_Å": {"Li–Rh": 2.96, "Li–Li": 2.98, "Na–Rh": 3.01, "Rh–Rh": 3.07, "Na–Na": 3.07, "Na–Li": 3.11}, "lowest_mixture_of_other_formulas": [{"formula": "LiRhO2", "space_group": "R-3m", "share_of_atoms": 0.667, "formation_energy_eV_per_atom": -1.425, "structure_is_from": "the Materials Project"}, {"formula": "NaRhO2", "space_group": "R-3m", "share_of_atoms": 0.333, "formation_energy_eV_per_atom": -1.351, "structure_is_from": "the Materials Project"}], "energy_above_that_mixture_meV_per_atom": 15}, "structure": {"cell": {"a": 13.129, "b": 3.072, "c": 6.018, "beta": 101.44}, "sites": [["Na", "2a", 0, 0, 0], ["Li", "4i", 0.3308, 0, 0.6588], ["Rh", "2c", 0, 0, 0.5], ["Rh", "4i", 0.3333, 0, 0.1675], ["O", "4i", 0.1612, 0, 0.5976], ["O", "4i", 0.1758, 0, 0.0682], ["O", "4i", 0.4941, 0, 0.2744]], "relaxed_in": "r²SCAN", "before_relaxation": {"source": "a calculated one from the Alexandria database", "space_group": "C2/m", "cell": {"a": 13.326, "b": 3.126, "c": 6.088, "beta": 100.92}, "sites": [["Na", "2a", 0, 0, 0], ["Li", "4i", 0.3303, 0, 0.6585], ["Rh", "2c", 0, 0, 0.5], ["Rh", "4i", 0.3329, 0, 0.1681], ["O", "4i", 0.1606, 0, 0.5971], ["O", "4i", 0.176, 0, 0.0666], ["O", "4i", 0.4926, 0, 0.2754]]}}, "notes_on_the_results": {"notes": ["Through its 6 O, Na shares edges with 2 Na, 4 Li and 6 Rh, and corners with 6 Rh. Through its 6 O, Li shares edges with 2 Na, 4 Li and 6 Rh, and corners with 6 Rh. Through its 6 O, Rh1 shares edges with 2 Na, 4 Li and 6 Rh, and corners with 4 Na and 2 Li. Through its 6 O, Rh2 shares edges with 2 Na, 4 Li and 6 Rh, and corners with 1 Na and 5 Li.", "No moments survive from a start with parallel spins.", "The band gap is indirect, from a point near k = (0.67, 0, 0.11) to a point near k = (0, 0.28, 0.5). The least direct gap lies at a point near k = (0.14, 0.25, −0.5). Here k is in the reciprocal axes of the conventional cell."]}, "run_times": {"relaxation_and_ground_state": ["The learned potential PET-MAD, first guess at the structure, which DFT may not use (12 atoms): 10 s on 4 vCPUs (AMD EPYC).", "r²SCAN single point, 2 runs (12 atoms): 14 s (80 k-points, spin-polarised) and 24 s (288 k-points) on 4 vCPUs (Intel Xeon).", "r²SCAN relaxation (12 atoms, 80 k-points, 6 steps): 15 s on 4 vCPUs (Intel Xeon).", "r²SCAN single point with band energies (12 atoms, 80 k-points, bands at 158 k-points): 11 s on 16 vCPUs (Intel Xeon).", "r²SCAN single point with band energies, 2 runs (12 atoms, 80 k-points): 13 s (bands at 35 k-points) and 13 s (bands at 26 k-points) on 4 vCPUs (Intel Xeon).", "Together these used 8.9 vCPU-minutes."]}}